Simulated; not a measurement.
{"formula": "Y2Ga", "space_group": "Pnma", "property": "relaxed structure and formation energy", "method": {"name": "r²SCAN", "program": "dft", "known_error": "On alloys and other crystals with few anions or none in our tests, it missed measured formation enthalpies by 0.05 eV per atom and volumes by 1.5% on average. Its competing phases and elements may have used any of our builds. Put on one zero, their energies agreed within 0.13 meV per atom in nine of ten, but about one magnetic run in fifty ended in another state."}, "notes": ["The hull is built from a list of measured and predicted phases of these elements, in the same method. Most of those were relaxed by a learned potential and then loosely by DFT, which in a few left the potential's cell as it was.", "In our tests the cohesive energies of 22 transition metals missed by 0.4 eV per atom on average, and a compound carries its elements' errors in proportion.", "The states at the Fermi level are averaged over about 0.1 eV.", "A label such as Y1 counts that element's sites, in the structure's order.", "The formation energy is relative to hcp Y (ferromagnetic in r²SCAN, unlike the real metal; the moments lower that metal by about 40 meV per Y atom) and α-Ga.", "r²SCAN can give a metal moments that are too large, or that the real one lacks, and can choose the wrong order."], "caution": "Some of these results are doubtful; see the notes after them.", "structure": {"cell": {"a": 7.805, "b": 4.494, "c": 9.147}, "sites": [["Y", "4c", 0.0315, 0.25, 0.1645], ["Y", "4c", 0.1402, 0.25, 0.5712], ["Ga", "4c", 0.2527, 0.25, 0.8766]], "relaxed_in": "r²SCAN", "before_relaxation": {"source": "a calculated one from the Open Quantum Materials Database", "space_group": "Pnma", "cell": {"a": 6.599, "b": 4.948, "c": 9.483}, "sites": [["Y", "4c", 0.0358, 0.25, 0.2014], ["Y", "4c", 0.1758, 0.25, 0.5693], ["Ga", "4c", 0.2097, 0.25, 0.8891]]}}, "values": {"formation_energy_eV_per_atom": -0.513, "energy_above_hull_meV_per_atom": 31, "cohesive_energy_eV_per_atom": 4.21, "band_gap_eV": 0.0, "states_at_fermi_level_per_eV_per_atom": 0.68, "unenhanced_sommerfeld_coefficient_mJ_per_K2_per_mol_of_atoms": 1.6, "density_g_per_cm3": 5.12, "volume_Å3_per_atom": 26.74, "magnetic_order": "ferromagnetic", "kind_of_order_is_decided_in_this_method": true, "net_moment_μB_per_formula_unit": 1.03, "dimensions_of_bonding": 3, "is_polar": false, "nearest_neighbours_Å": {"Y–Ga": 2.93}, "neighbours": {"Y1": "5 Ga (1 at 3.15, 2 at 3.18 and 2 at 3.41 Å) and 8 Y at 3.51 to 3.82 Å", "Y2": "4 Ga (1 at 2.93, 2 at 2.99 and 1 at 3.06 Å) and 8 Y at 3.40 to 3.82 Å [distorted cuboctahedron]", "Ga": "9 Y at 2.93 to 3.41 Å"}, "lowest_mixture_of_other_formulas": [{"formula": "Y3Ga2", "space_group": "I4/mcm", "share_of_atoms": 0.833, "formation_energy_eV_per_atom": -0.653, "structure_is_from": "the Materials Project"}, {"formula": "Y", "share_of_atoms": 0.167}], "energy_above_that_mixture_meV_per_atom": 31}, "notes_on_the_results": {"notes": ["DFT reaches this structure both by itself and after a learned potential has taken the relaxation's first steps. No distortion of lower symmetry was looked for, except any that an order of spins or orbitals brings, so the crystal may be unstable against one.", "The crystal's relaxation moved far from the starting structure.", "Another structure of this formula, one built by analogy with a form of Y₂Al, in space group Pnma too, with much the same sites but 2% smaller in volume, lies 6 meV per atom above the crystal."]}, "run_times": {"relaxation_and_ground_state": ["The learned potential PET-MAD, first guess at the structure, which DFT may not use (12 atoms): 10 s on 4 vCPUs (AMD EPYC).", "r²SCAN single point, 9 runs (12 atoms): from 13 s (128 k-points, light settings) to 36 s (36 k-points, spin-polarised) on 4 vCPUs, summing to 2.9 min.", "r²SCAN single point, 99 runs: from 10 s (12 atoms, 288 k-points) to 62 s (12 atoms, 140 k-points, spin-polarised, light settings) on 16 vCPUs, summing to 47 min.", "r²SCAN relaxation, 9 runs (12 atoms): from 14 s (112 k-points, spin-polarised, 2 steps) to 70 s (112 k-points, spin-polarised, 10 steps) on 16 vCPUs (AMD EPYC), summing to 6.4 min.", "r²SCAN relaxation (12 atoms, 48 k-points, 4 steps): 19 s on 4 vCPUs (AMD EPYC).", "r²SCAN single point with band energies (12 atoms, 280 k-points, bands at 137 k-points, spin-polarised): 28 s on 16 vCPUs (AMD EPYC).", "Together these used 15 vCPU-hours."]}}